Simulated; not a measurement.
{"formula": "Ca2BiF", "space_group": "P2_1/c", "property": "point defect", "of": {"defect": "interstitial Ca"}, "method": {"name": "r²SCAN+rVV10 supercell at one k-point, searched from several starting structures in PBEsol, relaxed in VASP, given its energies by single points in our DFT code, corrected for its size, and set against HSE06's band edges", "program": "VASP 6.6.1 for the supercells' structures, with our DFT code for their energies, our DFT code for the band edges and the permittivity, and pydefect 0.10.1 for the correction", "known_error": "This sort of defect wasn't checked systematically, but donors' levels deeper than 0.1 eV were 0.4 eV from measured ones on average, and anion vacancies' 0.6 eV; formation energies were 0.5 eV off for Schottky and Frenkel pairs, nearly all in halides, and a like calculation of neutral oxygen vacancies was 0.8 eV off. All those tests but the oxygen vacancies' had VASP's energies for the supercells, and not our DFT code's. The cells weren't relaxed again in our DFT code, which would usually change the energies only slightly."}, "notes": ["Charges from +2 to −2 were calculated, in a supercell of 48 atoms whose images lie 9.7 Å apart. There, at one mean-value k-point, away from Γ, VASP relaxed twelve defect structures with PBEsol, and then, with r²SCAN+rVV10, the best at each charge that the defect held. A relaxation stops, often at its first step in the second functional, once it is predicted to gain under 4 meV more in the first or 8 meV in the second, and that gain is counted. One that runs out of steps may have up to 50 meV left. The size correction (after Kumagai and Oba) uses a static permittivity of 13 to 29 by axis.", "Only its likeliest places were calculated, so a lower one may have been missed. Only the nearest neighbours are listed, so longer bonds may be left out.", "The remaining notes are on the crystal's structure and ground state.", "Without spin–orbit coupling, the gap in r²SCAN+rVV10 of a compound of Pb, Bi or Po can be far wider than the real one, as it is in PbTe and Bi₂Te₃.", "With spin–orbit coupling a gap in r²SCAN+rVV10 is usually too narrow, so it needn't be nearer the real one than the gap without."], "caution": "Some of these results are doubtful; see the notes after them.", "structure": {"cell": {"a": 9.001, "b": 6.67, "c": 7.064, "beta": 101.91}, "sites": [["Ca", "4e", 0.0428, 0.2398, 0.3807], ["Ca", "4e", 0.3574, 0.5064, 0.2185], ["Bi", "4e", 0.2821, 0.5113, 0.688], ["F", "4e", 0.0993, 0.0449, 0.6561]], "relaxed_in": "r²SCAN+rVV10", "starting_structure": "a calculated one from the Alexandria database"}, "values": {"host_band_gap_eV": 1.56, "stable_charges": [2, 1], "further_charges_may_be_stable": true, "transition_levels": [{"charges": "+2/+1", "above_valence_band_eV": null, "below_conduction_band_eV": null}], "formation_energy_with_fermi_level_at_valence_band_top_eV": {"+2": -0.24, "+1": null}, "formation_energy_with_fermi_level_in_mid_gap_eV": 1.31, "growth_for_these_energies": {"favours_the_defect": "most", "chemical_potentials_from_elements_at_0_K_eV": {"Ca": -0.5}, "in_equilibrium_with": ["the phases into which the crystal would decompose, in its place", "solid CaF₂ from the Materials Project", "solid Ca₅Bi₃F (structure by analogy)", "solid Ca₅Bi₃ from the Materials Project"]}, "opposite_growth": {"chemical_potentials_from_elements_at_0_K_eV": {"Ca": -1.39}, "in_equilibrium_with": ["the phases into which the crystal would decompose, in its place", "solid CaF₂ from the Materials Project", "solid Ca₅Bi₃F (structure by analogy)", "solid Ca₂BiF₂ from Alexandria"], "adds_to_formation_energy_eV": 0.89}}, "ground_state": {"method": "r²SCAN+rVV10", "program": "our DFT code", "energy_above_hull_meV_per_atom": 18, "magnetic_order": "none"}, "notes_on_the_results": {"notes": ["Aligned by the mean electrostatic potential, HSE06's valence-band top lies 0.11 eV below r²SCAN+rVV10's, and its conduction-band bottom level with r²SCAN+rVV10's, whose gap is 1.45 eV with the supercell's settings. These values leave out spin–orbit coupling, which narrows the ground state's gap by 0.42 eV. Unless it is said below, a deep level stays put while those edges move, so its depth changes by that edge's shift.", "The formation energies and levels are from single points in our DFT code with r²SCAN+rVV10, at the same k-point, on the structures that VASP relaxed: the perfect cell's and the defect's at charges of +2, +1 and 0. The elements' energies are our DFT code's too, as the chemical potentials are. The structures, the spins, the orbitals that decide which states count, the trapped electron's binding and the band masses are VASP's. So are r²SCAN's own gap and band edges above.", "The level (+2/+1) isn't settled: at a charge of +1, the search for a trapped electron found only one that has at most a quarter of its orbital on any one atom, and whose depth this method can't give. Such a carrier can still be a small polaron that one atom shares with its neighbours. By r²SCAN or r²SCAN+rVV10, with the self-interaction taken out, most that we examined had over two thirds of their orbital on seven atoms. It isn't known whether the defect can turn negative.", "At a charge of +2, it has 4 Bi at 3.10 to 3.18 Å and 4 Ca at 3.25 to 3.35 Å.", "At a charge of 0 it or the atoms near it can rearrange, but the best such structure that was found misses being stable by 0.11 eV where it comes nearest: it has 4 Bi at 3.12 to 3.19 Å and 4 Ca at 3.22 to 3.38 Å.", "These energies put the crystal 18 meV per atom above its competing phases of other formulas, which is within the functional's error, so it is taken as level with them, which narrows the chemical potentials' range or fixes them. From its element at 0 K, whatever else that would form, it costs 0.50 eV less.", "These further numbers aren't settled. A state at a charge of +1 isn't counted, since a carrier might trap itself more deeply. If it is counted, then by r²SCAN+rVV10's own states, at +2, +1 and 0, (+2/+1) lies 0.18 eV below the conduction-band bottom, and (+1/0) lies 0.18 eV inside the conduction band. A carrier in a wide orbital is counted from its band edge there, and moves with it from r²SCAN to HSE06. The energy of an electron in a wide orbital depends on the cell. At its one k-point, the perfect crystal's lowest empty level lies 0.32 eV above the conduction-band bottom. At a charge of +1 the search for a trapped electron found one that is bound by 0.32 eV, but only 17% of it lies on its leading atom. The distortion that traps the electron costs 0.47 eV, so that its light would peak at 0.76 eV.", "Whether a charge more negative than +1 is stable isn't known, since that turns on an energy that this method can't give.", "These numbers aren't settled, and are only for information. With the Fermi level at the valence-band top, the formation energy came out at 1.23 eV or less at a charge of +1 and 2.76 eV or less at 0. A bound isn't a run's energy, but that of the next charge with a weakly bound carrier added.", "F₂ is taken as no richer than at 1000 K and 1 bar, and all else is at 0 K. With the Fermi level less than 0.12 eV above the valence-band top its energy is below zero, so it would form until it had pushed the Fermi level back."]}, "run_times": {"this_property": ["Our DFT code, r²SCAN single point (16 atoms, 24 k-points): 14 s on 4 vCPUs (AMD EPYC).", "Our DFT code, r²SCAN single point (16 atoms, 90 k-points): 11 s on 16 vCPUs (AMD EPYC).", "Our DFT code, r²SCAN single point with band energies (16 atoms, 24 k-points, bands at 74 k-points): 17 s on 16 vCPUs (AMD EPYC).", "Our DFT code, r²SCAN single point with band energies, 3 runs (16 atoms): from 17 s (24 k-points, bands at 10 k-points) to 24 s (24 k-points, bands at 22 k-points) on 4 vCPUs (AMD EPYC), summing to 62 s.", "Our DFT code, HSE06 single point with band energies (16 atoms, 40 k-points, bands at 2 k-points): 2.1 min on 32 vCPUs (AMD EPYC).", "Our DFT code, r²SCAN DFPT Γ-point phonons, permittivity and Born charges with their ground state (16 atoms, 36 k-points, 100-point k-mesh for the density and further k-points of its own for the field's response): 2.0 min on 16 vCPUs (AMD EPYC).", "pydefect, finite-size charge corrections, 17 runs: 2 to 3 s each on 4 vCPUs (AMD EPYC), summing to 41 s.", "Our DFT code, r²SCAN+rVV10 single point, 4 runs (1 k-point): from 30 s (49 atoms) to 63 s (49 atoms, spin-polarised, charged cell) on 4 vCPUs (Intel Xeon), summing to 2.7 min.", "Our DFT code, r²SCAN+rVV10 single point with band energies (16 atoms, 48 k-points, bands at 4 k-points): 45 s on 4 vCPUs (Intel Xeon).", "Its runs, timed or not, include those on the perfect crystal, and any on an element, but not those behind its hull of competing phases."]}}